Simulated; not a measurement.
{"formula": "Rb3La3NpS8", "space_group": "R-3m", "property": "effective masses", "method": {"name": "r²SCAN+rVV10 without spin–orbit coupling or phonons, as the bare bands' conductivity masses, averaged over each edge's carriers at 300 K", "program": "The DFT code and BoltzTraP2 26.3.1"}, "notes": ["A carrier's mass is the harmonic mean over directions.", "The distance to the next band is the least at one k-point, among the states within 0.1 eV of the edge.", "The masses are averaged over magnetic domains.", "The moments are held in their order, which a real crystal may have lost at 300 K. Another order, even of nearly the same energy, can halve or double a heavy mass.", "Values are capped at 50 mₑ. A heavier mass is only rough, and the interpolation's noise can make it far too light.", "In reality an actinide's 5f bands are much changed by spin–orbit coupling and by correlation, which are left out, so the figures for any edge that is made of them are only a rough guide.", "The remaining notes are on the crystal's structure and ground state.", "A partly filled 5f shell has several states in r²SCAN, and a calculation can end in one that is up to 0.1 eV per atom above the lowest, with another gap and another ranking of the magnetic orders.", "The ground state's moments on neptunium are the spins alone, without the orbital moments that spin–orbit coupling brings. The real moments on neptunium, and their order, may be quite different, or they may vanish.", "r²SCAN puts the filled 5f levels of neptunium too high and the empty ones too low, so the real gap may be much wider than r²SCAN's.", "r²SCAN+rVV10 can choose the wrong magnetic order, or give one to a crystal that really has none."], "caution": "Some of these results are doubtful; see the notes after them.", "values": {"electron_mass_mₑ": 5.4, "electron_masses_by_direction_mₑ": {"in the ab plane": 3.6, "along c": "over 50"}, "electron_density_of_states_mass_mₑ": 7.6, "effective_density_of_conduction_states_at_300_K_per_cm3": 5.2e+20, "distance_to_the_next_conduction_band_of_its_spin_eV": 0.0, "hole_mass_mₑ": 12, "hole_density_of_states_mass_mₑ": 6.5, "effective_density_of_valence_states_at_300_K_per_cm3": 4.2e+20, "distance_to_the_next_valence_band_of_its_spin_eV": 0.17}, "structure": {"cell": {"a": 8.448, "c": 23.091}, "sites": [["Rb", "9d", 0.5, 0, 0.5], ["La", "9e", 0.5, 0, 0], ["Np", "3a", 0, 0, 0], ["S", "6c", 0, 0, 0.2667], ["S", "18h", 0.1569, 0.8431, 0.0636]], "relaxed_in": "r²SCAN+rVV10", "starting_structure": "a calculated one from the Alexandria database"}, "ground_state": {"method": "r²SCAN+rVV10", "program": "dft", "energy_above_hull_meV_per_atom": 42, "magnetic_order": "antiferromagnetic"}, "notes_on_the_results": {"notes": ["Electrons: 3.62 mₑ in the ab plane and 900 along c, with a harmonic mean of 5.42. Their density-of-states mass, with all bands and valleys, is 7.59 mₑ. At the edge's own wavevector, the next band of its spin lies 0.08 eV higher. Among the states within 0.1 eV of the edge, that vertical distance falls to zero.", "HSE06 puts a band edge in another valley, so the masses may differ from these.", "The gap of these bands, 1.12 eV, is well under HSE06's, 2.93, so their edges may be other states than the real ones, or have other shapes.", "The magnetic cell is twice as large as the crystal's primitive cell. That folds the bands, so the next band can be the same one, brought from another wavevector.", "The remaining notes are on the crystal's structure and ground state.", "The spins lie 8.4 Å or more apart and hardly couple, so they would be paramagnetic at all but the lowest temperatures."], "on_the_method": {"known_error": "We have no test on magnets or on bands as narrow as its electrons' and holes', whose masses depend strongly on the functional, and whose real carriers often hop as small polarons."}}, "run_times": {"this_property": ["r²SCAN+rVV10 single point with band energies, 6 runs (30 atoms, 54 k-points, spin-polarised): from 3.7 min (bands at 1 k-point) to 13 min (bands at 320 k-points) on 16 vCPUs, summing to 40 min.", "BoltzTraP2, band interpolation and Boltzmann transport (30 atoms, 12 bands, 397 irreducible k-points): 3 s on 4 vCPUs (AMD EPYC).", "Together these used 11 vCPU-hours."]}}